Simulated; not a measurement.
{"formula": "KLaS2", "space_group": "R-3m", "property": "point defect", "of": {"defect": "N on S's site"}, "method": {"name": "HSE06 supercell at one k-point, with the atoms held where r²SCAN+rVV10 left them after a search in PBEsol, and corrected for its size", "program": "VASP 6.6.1, with our DFT code for the band gap and the permittivities, and pydefect 0.10.1 for the correction", "known_error": "Only two deep acceptors' levels were checked, which were 0.06 and 0.13 eV deeper than measured; it binds localised holes less deeply than our study in r²SCAN, by up to 2 eV in the widest gaps."}, "notes": ["Charges from +3 to −1 were calculated, in a supercell of 48 atoms whose images lie 11.5 Å apart. There, at one mean-value k-point, away from Γ, VASP relaxed 22 defect structures with PBEsol, and then, with r²SCAN+rVV10, the best at each charge that the defect held. A relaxation stops, often at its first step in the second functional, once it is predicted to gain under 4 meV more in the first or 8 meV in the second, and that gain is counted. One that runs out of steps may have up to 50 meV left. The size correction (after Kumagai and Oba) uses a static permittivity of 7.2 to 13.9 by axis.", "The remaining notes are on the crystal's structure and ground state.", "The gap in r²SCAN+rVV10 is typically 20 to 30% too narrow, by our tests."], "caution": "Some of these results are doubtful; see the notes after them.", "structure": {"cell": {"a": 4.273, "c": 21.747}, "sites": [["K", "3a", 0, 0, 0], ["La", "3b", 0, 0, 0.5], ["S", "6c", 0, 0, 0.2374]], "relaxed_in": "r²SCAN+rVV10", "starting_structure": "a measured one from the Crystallography Open Database"}, "values": {"host_band_gap_eV": 3.49, "stable_charges": [2, 1, -1], "transition_levels": [{"charges": "+2/+1", "above_valence_band_eV": 1.0, "below_conduction_band_eV": 2.49}, {"charges": "+1/-1", "above_valence_band_eV": 1.37, "below_conduction_band_eV": 2.12}]}, "ground_state": {"method": "r²SCAN+rVV10", "program": "our DFT code", "energy_above_hull_meV_per_atom": 0, "magnetic_order": "none"}, "notes_on_the_results": {"notes": ["VASP then ran HSE06 on five of the defect's structures and on the perfect cell, with the atoms held. Those are the states that were stable in r²SCAN or might become so, and the hybrid hasn't tested any other charge. The valence-band top is the perfect cell's highest level, moved by r²SCAN's step from its k-point to the true top, and the gap of 3.5 eV is HSE06's by our DFT code.", "As the Fermi level rises through the gap, the defect's charge goes from +2 to +1, then −1. (+2/+1) lies 1.00 eV above the valence-band top and 2.49 eV below the conduction-band bottom. (+1/−1) lies 1.37 eV above the valence-band top and 2.12 eV below the conduction-band bottom. It takes more than one electron at once (negative U), and there the charge 0 lies 0.30 eV higher.", "Counting from the valence-band top, the study from r²SCAN+rVV10's energies, in the same gap, has (+2/+1) at 0.92 eV; (+1/0) at 1.12 eV; (0/−1) at 1.26 eV. That study's energy at a charge of 0 isn't plain r²SCAN's, whose self-interaction tends to spread a carrier. The trapped hole's energy is taken from its orbital, as calculated in the same structure without that carrier.", "At a charge of −1, it has 3 La at 2.33 Å, where S had 3 La at 2.91 Å and 3 K at 3.23 Å (of which 3 K are now 3.80 Å away), and lies 0.7 Å off the site. At a charge of +1, it has 1 S at 1.80 Å and 2 La at 2.37 Å, where S had 3 La at 2.91 Å and 3 K at 3.23 Å (of which 3 K are now 3.70 to 5.58 Å away and 1 La is now 4.84 Å away), and lies 2.7 Å off the site. At a charge of +2, with one unpaired electron and 67% of the atoms' spin on one N, it has 1 S at 1.69 Å and 2 La at 2.42 Å, where S had 3 La at 2.91 Å and 3 K at 3.23 Å (of which 3 K are now 3.80 to 5.21 Å away and 1 La is now 4.17 Å away), and lies 2.2 Å off the site.", "At a charge of +1, HSE06 leaves a force of 0.8 eV/Å, net of any in the perfect cell, on an atom, so that state might gain up to some tenths of an eV by relaxing. With self-interaction taken out, the study in r²SCAN traps a hole 1.26 eV from the valence-band top, at a charge of 0. Methods can differ by half an eV or more on such a carrier, even on one structure.", "Much of the conduction-band bottom lies on La, whose 4f levels r²SCAN+rVV10 misplaces, so the defect's levels are less sure than usual.", "At a charge of +1 and +2 it has moved so far that it is really an interstitial beside a vacancy. Only the nearest neighbours are listed, so longer bonds may be left out.", "HSE06 often makes so wide a gap too narrow, by a few tenths of an eV or, in the widest, by over 2 eV, so levels may lie further from one edge or both than is given, and one just inside the true gap may be missed."]}, "run_times": {"this_property": ["Our DFT code, r²SCAN single point, 2 runs (4 atoms): 4 s (108 k-points) and 5 s (392 k-points) on 4 vCPUs (AMD EPYC).", "Our DFT code, r²SCAN single point with band energies, 2 runs (4 atoms, 108 k-points): 5 s (bands at 68 k-points) and 6 s (bands at 8 k-points) on 4 vCPUs (AMD EPYC).", "Our DFT code, HSE06 single point with band energies (4 atoms, 108 k-points, bands at 1 k-point): 20 s on 16 vCPUs (Intel Xeon).", "Our DFT code, r²SCAN single point with band energies (4 atoms, 196 k-points, bands at 4 k-points): 5 s on 4 vCPUs (Intel Xeon).", "Our DFT code, r²SCAN DFPT Γ-point phonons, permittivity and Born charges with their ground state (4 atoms, 108 k-points, further k-points of its own for the field's response): 33 s on 4 vCPUs (Intel Xeon).", "pydefect, finite-size charge corrections, 34 runs: 2 to 4 s each on 4 vCPUs, summing to 85 s.", "Its runs, timed or not, include those on the perfect crystal, and the semilocal search for the defect's structures."]}}